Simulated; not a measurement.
{"formula": "Ag3SAt", "space_group": "P2_1", "property": "electric field gradients and quadrupole couplings", "method": {"name": "r²SCAN+rVV10", "program": "dft", "known_error": "In our tests on 74 crystals, 83 quadrupole couplings of various elements lay typically 10% from the measured ones, and within 25% four times in five, though small ones can be far off."}, "notes": ["The gradients are for atoms at rest. Vzz is the tensor's principal value of largest size. A coupling is the size of eQVzz/h, for the isotope's tabulated quadrupole moment Q (Stone, IAEA, INDC(NDS)-0833, 2021). A site's number counts its element's sites in the structure's order.", "Spin–orbit coupling is left out, which can move the gradients at and beside At. In our tests it moved some heavy elements' by next to nothing, and Bi's in Bi₂Se₃ by over half.", "We haven't compared a gradient at At with measurement, so the known error doesn't cover it.", "The remaining notes are on the crystal's structure and ground state.", "Nearly all the compounds of At from which the hull is built are copies of like elements' compounds, so a missing competing phase is likelier than usual.", "Spin–orbit coupling, left out unless a result names it, is strong in At. In our r²SCAN tests it raised four astatides' formation energies by 0.2 eV per At atom, lowered KAtF₄'s by as much, and narrowed the astatides' gaps by up to 0.9 eV.", "The ground state's two gaps alone don't show whether spin–orbit coupling has inverted the bands.", "r²SCAN+rVV10 puts Cu's and Ag's filled d levels too high, so such a compound's gap is typically 0.6 to 1.1 eV too narrow, and can close.", "With spin–orbit coupling a gap in r²SCAN+rVV10 is usually too narrow, unless the bands are inverted, so it needn't be nearer the real one than the gap without."], "caution": "Some of these results are doubtful; see the notes after them.", "structure": {"cell": {"a": 4.433, "b": 4.694, "c": 11.919, "beta": 90.4}, "sites": [["Ag", "2a", 0.0124, 0, 0.2827], ["Ag", "2a", 0.1401, 0.202, 0.0476], ["Ag", "2a", 0.3082, 0.9951, 0.8033], ["S", "2a", 0.3468, 0.4906, 0.8856], ["At", "2a", 0.2661, 0.5005, 0.3899]], "relaxed_in": "r²SCAN+rVV10", "starting_structure": "a guess, made by putting other elements into another crystal's structure, with its cell estimated from like compounds, by learned potentials and a fit to DFT's volumes"}, "values": {"sites": {"Ag1": {"Vzz_1e21_V_per_m2": 11.6, "asymmetry": 0.25}, "Ag2": {"Vzz_1e21_V_per_m2": 11.8, "asymmetry": 0.43}, "Ag3": {"Vzz_1e21_V_per_m2": -8.33, "asymmetry": 0.99}, "S": {"Vzz_1e21_V_per_m2": -3.36, "asymmetry": 0.41, "Vzz_axis": "at 52° to its shortest bond (to Ag)", "isotope": "33S", "quadrupole_coupling_size_MHz": 5.64, "highest_NQR_line_MHz": 2.9}, "At": {"Vzz_1e21_V_per_m2": -26.8, "asymmetry": 0.1}}}, "ground_state": {"method": "r²SCAN+rVV10", "program": "dft", "energy_above_hull_meV_per_atom": 21, "magnetic_order": "none"}, "notes_on_the_results": {"notes": ["By Löwdin's projections, S's p orbital along the axis of Vzz holds 1.69 electrons, and the two across it 1.63 each on average. These counts move charge from anions to cations, so they compare only between sites with like neighbours, and to about 0.03 electron. In our tests an imbalance of under 0.2 electron followed the gradient poorly.", "Where the asymmetry is near 1, Vzz's sign and axis say little.", "The remaining notes are on the crystal's structure and ground state.", "The crystal's relaxation began in space group P1 with 10 atoms in the primitive cell, and ended within 0.03 Å of the higher symmetry of space group P2_1."]}, "run_times": {"this_property": ["r²SCAN+rVV10 single point with electric field gradients (10 atoms, 160 k-points): 32 s on 16 vCPUs (Intel Xeon).", "r²SCAN+rVV10 single point (10 atoms, 160 k-points): 53 s on 16 vCPUs (Intel Xeon).", "Together these used 23 vCPU-minutes."]}}